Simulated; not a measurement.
{"formula": "Ce7Pt3", "space_group": "P6_3mc", "property": "relaxed structure and formation energy", "method": {"name": "r²SCAN", "program": "our DFT code", "known_error": "On alloys and other crystals with few anions or none in our tests, it missed measured formation enthalpies by 0.05 eV per atom and volumes by 1.5% on average. Its competing phases and elements may have used any of our builds. Put on one zero, their energies agreed within 0.13 meV per atom in nine of ten, but about one magnetic run in fifty ended in another state."}, "notes": ["The values with spin–orbit coupling rest on a further run, with no atom moved and the spins started along c. All the others leave it out. In our tests on six compounds, our DFT code and VASP differed by 0.01 eV per atom on average in the coupling's effect on the formation energy.", "The hull is built from a list of measured and predicted phases of these elements, in the same method. Most of those were relaxed by a learned potential and then loosely by DFT, which in a few left the potential's cell as it was.", "In our tests the cohesive energies of 22 transition metals missed by 0.4 eV per atom on average, and a compound carries its elements' errors in proportion.", "The states at the Fermi level are averaged over about 0.1 eV.", "A label such as Ce1 counts that element's sites, in the structure's order.", "The formation energy is relative to fcc Ce and fcc Pt.", "The relaxed crystal is itself among the listed phases, one from the Materials Project.", "r²SCAN leaves the 4f electron of trivalent Ce at the Fermi level, which can make an insulator a metal. A partly filled 4f shell has several states in r²SCAN, and a calculation can end in one that is up to 0.1 eV per atom above the lowest.", "r²SCAN can give a metal moments that are too large, or that the real one lacks, and can choose the wrong order.", "The moment on Ce is the spin alone, without the orbital moment, which opposes the spin and is usually larger."], "caution": "Some of these results are doubtful; see the notes after them.", "structure": {"cell": {"a": 10.162, "c": 6.37}, "sites": [["Ce", "2b", "1/3", "2/3", 0], ["Ce", "6c", 0.1277, 0.8723, 0.2089], ["Ce", "6c", 0.463, 0.537, 0.5018], ["Pt", "6c", 0.1893, 0.8107, 0.7559]], "relaxed_in": "r²SCAN", "before_relaxation": {"source": "a calculated one from the Materials Project", "space_group": "P6_3mc", "cell": {"a": 9.977, "c": 6.176}, "sites": [["Ce", "2b", "1/3", "2/3", 0], ["Ce", "6c", 0.1294, 0.8706, 0.1858], ["Ce", "6c", 0.4631, 0.5369, 0.4677], ["Pt", "6c", 0.1883, 0.8117, 0.7339]]}}, "values": {"formation_energy_eV_per_atom": -0.741, "energy_above_hull_meV_per_atom": 0, "cohesive_energy_eV_per_atom": 5.23, "band_gap_eV": 0.0, "states_at_fermi_level_per_eV_per_atom": 1.58, "unenhanced_sommerfeld_coefficient_mJ_per_K2_per_mol_of_atoms": 3.73, "density_g_per_cm3": 9.13, "volume_Å3_per_atom": 28.49, "magnetic_order": "antiferromagnetic", "kind_of_order_is_decided_in_this_method": false, "net_moment_μB_per_formula_unit": 0.0, "formation_energy_with_spin_orbit_eV_per_atom": -0.727, "band_gap_with_spin_orbit_eV": 0.0, "states_at_fermi_level_with_spin_orbit_per_eV_per_atom": 1.64, "dimensions_of_bonding": 3, "is_polar": true, "nearest_neighbours_Å": {"Ce–Pt": 2.91}, "neighbours": {"Ce1": "3 Pt at 2.97 Å and 12 Ce at 3.59 to 3.93 Å", "Ce2": "4 Pt (2 at 2.96, 1 at 3.08 and 1 at 3.65 Å) and 11 Ce at 3.68 to 3.90 Å", "Ce3": "4 Pt (2 at 2.91 and 2 at 3.56 Å, the nearest two 98° apart) and 11 Ce at 3.44 to 3.95 Å", "Pt": "9 Ce (6 at 2.91 to 3.08 and 3 at 3.56 to 3.65 Å)"}, "lowest_mixture_of_other_formulas": [{"formula": "Ce2Pt", "space_group": "Pnma", "share_of_atoms": 0.9, "formation_energy_eV_per_atom": -0.813, "structure_is_by_analogy": true}, {"formula": "Ce", "share_of_atoms": 0.1}], "energy_above_that_mixture_meV_per_atom": -9}, "notes_on_the_results": {"notes": ["DFT reaches this structure both by itself and after a learned potential has taken the relaxation's first steps. No distortion of lower symmetry was looked for, except any that an order of spins or orbitals brings, so the crystal may be unstable against one.", "Learned potentials relaxed some other structures of this formula and put them higher, and DFT didn't calculate them, so one may still be lower.", "The magnetic order is undecided, since the lowest states are too close to rank with confidence.", "In its magnetic order, a distortion strains the crystal by up to 0.3% and shifts atoms by up to 0.05 Å, which is averaged out in the structure that is given."]}, "run_times": {"relaxation_and_ground_state": ["Our DFT code, r²SCAN single point, with its SCF unconverged (20 atoms, 36 k-points, spin-polarised): 15 min on 4 vCPUs (AMD EPYC).", "Our DFT code, r²SCAN single point, with its SCF unconverged, 12 runs (spin-polarised): from 7.2 min (20 atoms, 96 k-points, light settings) to 62 min (20 atoms, 288 k-points) on 16 vCPUs, summing to 4.0 h.", "Our DFT code, r²SCAN single point, 41 runs (spin-polarised): from 4.8 min to 79 min (both of those: 20 atoms, 96 k-points, light settings) on 16 vCPUs (AMD EPYC), summing to 25 h.", "Our DFT code, r²SCAN single point (20 atoms, 36 k-points, spin-polarised): 13 min on 4 vCPUs (AMD EPYC).", "Our DFT code, r²SCAN single point, 15 runs (spin-polarised): from 16 min (20 atoms, 96 k-points, light settings) to 3.6 h (20 atoms, 288 k-points) on 32 vCPUs, summing to 10 h.", "Our DFT code, r²SCAN relaxation, 2 runs (20 atoms, spin-polarised): 8.3 min (45 k-points, 5 steps) and 35 min (96 k-points, 11 steps) on 16 vCPUs (AMD EPYC).", "Our DFT code, r²SCAN relaxation, 3 runs (20 atoms, spin-polarised): from 39 min (200 k-points, 4 steps) to 2.6 h (96 k-points, 7 steps) on 32 vCPUs (AMD EPYC), summing to 4.8 h.", "Our DFT code, r²SCAN single point (20 atoms, 96 k-points, light settings): 38 s on 4 vCPUs (AMD EPYC).", "Our DFT code, r²SCAN single point, 18 runs (spin-polarised): from 2.0 min (20 atoms, 96 k-points, light settings) to 20 min (40 atoms, 48 k-points, light settings) on 16 vCPUs (AMD EPYC), summing to 1.9 h.", "Our DFT code, r²SCAN single point (40 atoms, 144 k-points, spin-polarised): 14 min on 32 vCPUs (AMD EPYC).", "Our DFT code, r²SCAN single point, stopped by an error (20 atoms, 96 k-points, spin-polarised, light settings): 20 min on 16 vCPUs (AMD EPYC).", "Our DFT code, r²SCAN relaxation, with its SCF unconverged, 5 runs (20 atoms, spin-polarised): from 16 min (200 k-points) to 78 min (288 k-points) on 16 vCPUs (AMD EPYC), summing to 3.5 h.", "Our DFT code, r²SCAN relaxation, 3 runs (spin-polarised): from 11 min (20 atoms, 96 k-points, 5 steps) to 23 min (40 atoms, 45 k-points, 6 steps) on 16 vCPUs (AMD EPYC), summing to 46 min.", "Our DFT code, r²SCAN relaxation, out of memory (20 atoms, 288 k-points, spin-polarised): 6 s on 32 vCPUs (AMD EPYC).", "Our DFT code, r²SCAN single point with band energies (20 atoms, 288 k-points, bands at 226 k-points, spin-polarised): 17 min on 16 vCPUs (AMD EPYC).", "Our DFT code, r²SCAN single point with density of states (20 atoms, 45 k-points, 360-point k-mesh for the density of states, spin-polarised): 4.9 min on 16 vCPUs (AMD EPYC).", "Our DFT code, r²SCAN+SOC single point with density of states (20 atoms, 45 k-points, 360-point k-mesh for the density of states): 23 min on 16 vCPUs (AMD EPYC).", "Together these used 1078 vCPU-hours."]}}